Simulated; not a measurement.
{"formula": "Ba2Mg6CuZn", "space_group": "Fm-3m", "property": "plasma frequency and Fermi velocity", "method": {"name": "r²SCAN", "program": "The DFT code and BoltzTraP2 26.3.1", "known_error": "In our tests on 28 metals, its plasma frequencies missed the measured ones by 13% in the median and were mostly too high, most of all in the magnets Fe and FeSn, at 1.7 and 2.6 times the measured."}, "notes": ["BoltzTraP2 interpolated the bands from 84 irreducible k-points. The sums over the Fermi surface are at 300 K, without spin–orbit coupling. The plasma frequency is Drude's, unscreened. All electrons are taken to have one mean free path λ, which isn't calculated. Correlations that make electrons heavier are left out.", "These are the figures of the magnetic order that is given, and can change much with that order.", "The remaining notes are on the crystal's structure and ground state.", "r²SCAN can give a metal moments that are too large, or that the real one lacks, and can choose the wrong order."], "structure": {"cell": {"a": 10.363}, "sites": [["Ba", "8c", 0.25, 0.25, 0.25], ["Mg", "24e", 0.2439, 0, 0], ["Cu", "4a", 0, 0, 0], ["Zn", "4b", 0.5, 0.5, 0.5]], "relaxed_in": "r²SCAN", "starting_structure": "a calculated one from the Alexandria database"}, "values": {"plasma_frequency_eV": 3.22, "rms_fermi_velocity_1e5_m_per_s": 5.94, "resistivity_times_mean_free_path_1e-16_ohm_m2": 29.3, "spin_polarisation_of_current_percent": 10}, "ground_state": {"method": "r²SCAN", "program": "dft", "energy_above_hull_meV_per_atom": 92, "magnetic_order": "ferromagnetic"}, "notes_on_the_results": {"notes": ["The mean plasma frequency is 2.39 eV for the majority spin and 2.16 eV for the minority spin, which add in squares. In these sums the two spins have 0.16 and 0.16 states per eV and atom, with root-mean-square velocities of 6.22 and 5.63 × 10⁵ m/s. With one relaxation time, the current's spin polarisation is 10%, in favour of the majority spin."]}, "run_times": {"this_property": ["r²SCAN single point with band energies, 5 runs (10 atoms, 7×7×7 k-mesh, spin-polarised): from 9 s (bands at 35 k-points) to 24 s (bands at 320 k-points) on 16 vCPUs (AMD EPYC), summing to 73 s.", "BoltzTraP2, band interpolation and Boltzmann transport, 3 runs (10 atoms, 10 bands): from 6 s (35 irreducible k-points) to 7 s (84 irreducible k-points) on 4 vCPUs (Intel Xeon), summing to 20 s.", "Together these used 21 vCPU-minutes."]}}